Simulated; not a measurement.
{"guest": "Ru", "face": "tetragonal MoSi₂(112)", "about": "Ru in place of Mo, from the face inwards. That bears on whether it gathers at the face of a growing film of MoSi2, or is buried in it. The face was cut from the crystal with a = 3.22, c = 7.87 Å, with Si outermost. Its outer atoms shift off their symmetric places, in patterns that lie within 0.02 eV a cell of one another.", "method": "Plane-wave PAW DFT in VASP 6.6.1, with its usual datasets at 450 eV. rev-vdW-DF2 made the structures, from the proposals of the learned potential PET-MAD. RPBE, BEEF-vdW and r²SCAN+rVV10 are single points on those, with all lengths scaled to each one's own lattice. The face is an ideal one, in a small cell with no other defect, and energies are electronic unless they say otherwise. The slab is Mo20Si48, 10.3 Å thick with its lowest 20 atoms held, in a cell of 0.83 nm² by 24 Å. Its k-mesh is 3×2 shifted for structures and 4×4 shifted for energies, which are extrapolated from a Gaussian smearing of 0.2 eV, and have a dipole correction. The slab's runs have no spin, and each state was tested for a magnet from one start in rev-vdW-DF2. As the clean slab relaxed, an atom moved by 0.34 Å from the ideal cut. Against rev-vdW-DF2's, lengths are +0.5% in RPBE, +0.0% in BEEF-vdW, -0.5% in r²SCAN+rVV10. The guest is counted from solid Ru, and the atom that it replaces from solid Mo, which needn't be in equilibrium with this compound.", "search": "One Mo atom was replaced in each of 3 of its planes. At each site, PET-MAD relaxed 32 starts up to 1.5 Å off the site, and DFT the lowest one or two that stayed within 2.4 Å of it and left the other atoms on theirs. Any structure in which whole planes of the film had slid was set aside, even if lower, since these values are for the unfaulted film. The guest may be lower between the atoms, on top of the face, or where a neighbour has filled the site, none of which is sought here, and nor is any barrier.", "known_errors": ["Our check against measurements, mostly quoted ones, had only lone atoms in pure metals, with no halogen and only two on a lattice site. It added the interstitials' zero-point energies. For the deepest H's energy against the enthalpy of solution in the bulk, in 14 cases (H), rev-vdW-DF2 was off by a mean 0.11 eV (24% of their mean size), and by 21% in the changes between them, which met our mark. The first figure is 42% in RPBE, 52% in BEEF-vdW and 23% in r²SCAN+rVV10. For the face's state against the deepest, beside the enthalpy of segregation, in 15 cases (C, S, Si and H), rev-vdW-DF2 was off by a mean 0.29 eV (23% of their mean size), and by 56% in the changes between them, which missed our mark. The first figure is 25% in RPBE, 25% in BEEF-vdW and 30% in r²SCAN+rVV10. Those on a lattice site were off by 0.70 eV (50%) and 0.75 eV (79%), against measurements that we had marked beforehand as weak.", "In random samples, the differences between a case's states and tops moved by a mean 0.01 eV (1% of their mean size) and at most 0.10 eV, in 174 cases, with two more k-points each way in rev-vdW-DF2. Lone atoms' formation energies then moved by a mean 0.01 eV (1% of their mean size) and at most 0.14 eV, in 171 cases. The Bader charges' grid wasn't tested.", "Our DFT code, a second code with its own datasets, differed on the energies between states and tops by a mean 0.02 eV (1% of their mean size) and at most 0.14 eV, in 122 cases, and in r²SCAN+rVV10 by a mean 0.02 eV (1% of their mean size) and at most 0.15 eV, in 122 cases. It didn't repeat the formation energies.", "On lattice sites, a larger slab moved those differences in rev-vdW-DF2 by a mean 0.11 eV (13% of their mean size) and at most 0.53 eV, in 18 cases, and the formation energies by a mean 0.09 eV (5% of their mean size) and at most 0.59 eV, in 20 cases.", "Between the atoms, a larger slab moved those differences in rev-vdW-DF2 by a mean 0.08 eV (4% of their mean size) and at most 0.37 eV, in 9 cases, and the formation energies by a mean 0.05 eV (4% of their mean size) and at most 0.20 eV, in 9 cases.", "With three times the starts, on the same potential, 1 of 119 states and 1 of 15 tops were new or over 0.05 eV lower."], "sites": [{"site_under_the_outermost_atoms_Å": 1.1, "the_guest_lies": "in the site", "formation_energy_eV": {"rev-vdW-DF2": -0.32, "RPBE": -0.33, "BEEF-vdW": -0.34, "r²SCAN+rVV10": -0.31, "range": "0.03 eV, 9% of their mean size", "signs": "agree"}, "energy_over_that_at_5.0_Å_eV": {"rev-vdW-DF2": -0.39, "RPBE": -0.37, "BEEF-vdW": -0.38, "r²SCAN+rVV10": -0.39, "range": "0.02 eV, 5% of their mean size", "signs": "agree"}, "in_rev-vdW-DF2": {"move_off_the_site_Å": 0.16, "height_over_the_clean_face's_outermost_atoms_Å": -1.3, "nearest_neighbours_Å": {"Si": [2.46, 2.56, 2.56, 2.57, 2.57, 2.57, 2.6, 2.63, 2.65]}, "bader_charge_e": -0.78, "largest_move_of_a_film_atom_Å": 0.19, "it_and_its_neighbours_Å": "Ru 0.00 0.00 -1.30; Si 0.00 0.00 -3.76; Si -0.10 2.12 0.13; Si 0.00 -2.28 -2.47; Si 0.00 2.30 -2.45; Si 2.27 1.15 -1.61; Si -2.28 1.15 -1.60; Si 2.20 -1.11 -0.47; Si -2.23 -1.11 -0.47; Si -0.04 -2.27 0.07"}}, {"site_under_the_outermost_atoms_Å": 3.1, "the_guest_lies": "in the site", "formation_energy_eV": {"rev-vdW-DF2": -0.07, "RPBE": -0.1, "BEEF-vdW": -0.1, "r²SCAN+rVV10": -0.07, "range": "0.03 eV, of values near zero", "signs": "agree"}, "energy_over_that_at_5.0_Å_eV": {"rev-vdW-DF2": -0.14, "RPBE": -0.14, "BEEF-vdW": -0.14, "r²SCAN+rVV10": -0.15, "range": "0.01 eV, 7% of their mean size", "signs": "agree"}, "in_rev-vdW-DF2": {"move_off_the_site_Å": 0.07, "height_over_the_clean_face's_outermost_atoms_Å": -3.14, "nearest_neighbours_Å": {"Si": [2.55, 2.55, 2.58, 2.6, 2.62, 2.62, 2.65, 2.65, 2.83, 2.87]}, "bader_charge_e": -0.69, "largest_move_of_a_film_atom_Å": 0.21, "it_and_its_neighbours_Å": "Ru 0.00 0.00 -3.14; Si 0.00 -2.25 -4.35; Si -0.03 -0.02 -0.58; Si 0.00 0.00 -5.71; Si 0.00 2.30 -4.35; Si -2.28 1.14 -3.72; Si 2.28 1.14 -3.72; Si -2.28 -1.16 -2.46; Si 2.29 -1.16 -2.46; Si -0.01 -2.30 -1.49; Si 0.00 2.35 -1.50"}}, {"site_under_the_outermost_atoms_Å": 5.0, "the_guest_lies": "in the site", "formation_energy_eV": {"rev-vdW-DF2": 0.07, "RPBE": 0.04, "BEEF-vdW": 0.04, "r²SCAN+rVV10": 0.08, "range": "0.04 eV, of values near zero", "signs": "agree"}, "in_rev-vdW-DF2": {"move_off_the_site_Å": 0.0, "height_over_the_clean_face's_outermost_atoms_Å": -5.04, "nearest_neighbours_Å": {"Si": [2.6, 2.61, 2.63, 2.63, 2.64, 2.65, 2.65, 2.65, 2.66, 2.66], "Mo": [3.16, 3.16, 3.17, 3.17]}, "bader_charge_e": -0.65, "largest_move_of_a_film_atom_Å": 0.12, "it_and_its_neighbours_Å": "Ru 0.00 0.00 -5.04; Si 0.00 -0.03 -2.44; Si 0.00 0.00 -7.64; Si 0.00 2.27 -3.70; Si -2.29 1.13 -5.69; Si 2.29 1.13 -5.69; Si -2.29 -1.13 -4.34; Si 0.00 -2.28 -6.39; Si 2.29 -1.13 -4.34; Si 0.00 2.29 -6.39; Si 0.00 -2.30 -3.70; Mo -2.25 1.11 -3.11; Mo -2.25 -1.12 -6.96; Mo 2.25 1.11 -3.10; Mo 2.25 -1.12 -6.96"}}], "run_times": ["rev-vdW-DF2 single points on a crystal at several volumes in VASP, 3 runs (1 to 3 atoms): 353 to 444 s each on 16 vCPUs (AMD EPYC).", "RPBE single points on a crystal at several volumes in VASP, 3 runs (1 to 3 atoms): 25 to 72 s each on 16 vCPUs (AMD EPYC).", "BEEF-vdW single points on a crystal at several volumes in VASP, 3 runs (1 to 3 atoms): 384 to 454 s each on 16 vCPUs (AMD EPYC).", "r²SCAN+rVV10 single points on a crystal at several volumes in VASP, 3 runs (1 to 3 atoms): 94 to 568 s each on 16 vCPUs (AMD EPYC).", "a search with the learned potential PET-MAD, 4 runs (68 atoms): 36 to 81 s each on 16 vCPUs (AMD EPYC, Intel Xeon).", "rev-vdW-DF2 relaxation of a slab in VASP, with the learned potential PET-MAD choosing the steps, 6 runs (68 atoms): 552 to 933 s each on 16 vCPUs (AMD EPYC, Intel Xeon).", "rev-vdW-DF2 single point on a slab in VASP, with Bader's charges by critic2, 4 runs (68 atoms): 603 to 797 s each on 16 vCPUs (AMD EPYC, Intel Xeon).", "RPBE, BEEF-vdW and r²SCAN+rVV10 single points on a slab in VASP, 4 runs (68 atoms): 2,113 to 4,129 s each on 16 vCPUs (AMD EPYC, Intel Xeon).", "rev-vdW-DF2 test for spin in VASP, 4 runs (68 atoms): 963 to 1,275 s each on 16 vCPUs (AMD EPYC, Intel Xeon)."]}